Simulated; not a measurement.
{"formula": "Bi2MgHfO6", "space_group": "P2_1/c", "property": "core-level shift in X-ray photoemission", "of": {"line": "O 1s", "reference": "IrO₂, in space group 136"}, "method": {"name": "r²SCAN without spin–orbit coupling, with a core electron taken out of one atom in a supercell of 80 atoms, and the valence electrons relaxed (ΔSCF). Our own script subtracts the reference crystal's result", "program": "VASP 6.6.1, with our DFT code and pydefect 0.10.1 for a charged supercell's images", "known_error": "In our tests on 16 lines of oxides with a gap, 11 shifts were 0.4 to 1.5 eV above the measured ones, by 1.1 on average, and the others, which were Ti's and those of the narrow-gap Bi₂O₂Se, were up to 0.8 below them."}, "notes": ["The hole leaves the supercell charged. The screening part includes a correction of +0.36 eV for its periodic images, with the electrons' permittivity of 5.5 to 5.8 that our DFT code gives in r²SCAN.", "Counted from the valence band's top, as the known error's measurements of such crystals are too, a shift tells as much of that top as of the atom's charge. Counted from the Fermi level, as most spectra are, the line would lie higher by up to that top's real distance from the conduction band. The top is r²SCAN's, whose error differs between kinds of state, so a small shift between two crystals with unlike tops may be the functional's.", "The sites of O are numbered as the structure lists them, and a value without a site is the mean over its atoms.", "A positive shift is a higher binding energy than the reference's. The initial-state part is from the level's depth in the ground state, and the screening part is positive where the hole is screened less well than in the reference. Satellites, vibrations and surfaces are left out.", "The level's depth is from the crystal's own cell, and the screening part from two runs of the supercell with the same settings, with the hole and without. There the hole's atom is a species of its own, and the others may have softer PAW files.", "The reference was calculated at its measured structure.", "The remaining notes are on the crystal's structure and ground state.", "With spin–orbit coupling a gap in r²SCAN is usually too narrow, so it needn't be nearer the real one than the gap without."], "structure": {"cell": {"a": 5.535, "b": 5.847, "c": 9.692, "beta": 124.5}, "sites": [["Bi", "4e", 0.241, 0.0409, 0.7506], ["Mg", "2a", 0, 0, 0], ["Hf", "2d", 0.5, 0, 0.5], ["O", "4e", 0.1339, 0.1878, 0.4473], ["O", "4e", 0.2653, 0.6951, 0.4455], ["O", "4e", 0.3642, 0.0343, 0.2507]], "relaxed_in": "r²SCAN", "starting_structure": "a calculated one from the Alexandria database"}, "values": {"binding_energy_from_the_valence_band_top_eV": 528.1, "binding_energy_shift_eV": -1.9, "initial_state_part_eV": -2.95, "screening_part_eV": 1.05, "binding_energy_from_the_valence_band_top_by_site_eV": {"O1": 528.04, "O2": 528.07, "O3": 528.2}, "binding_energy_shift_by_site_eV": {"O1": -1.96, "O2": -1.93, "O3": -1.8}, "initial_state_part_by_site_eV": {"O1": -2.98, "O2": -2.98, "O3": -2.88}, "screening_part_by_site_eV": {"O1": 1.02, "O2": 1.05, "O3": 1.09}, "counted_from": "the valence band's top", "reference_counted_from": "the Fermi level"}, "ground_state": {"method": "r²SCAN", "program": "our DFT code", "energy_above_hull_meV_per_atom": 48, "magnetic_order": "none"}, "notes_on_the_results": {"notes": ["The remaining notes are on the crystal's structure and ground state.", "Without spin–orbit coupling, a wide gap in r²SCAN of an oxide of Bi is typically within about 10% of the measured edge of absorption."]}, "run_times": {"this_property": ["Our DFT code, r²SCAN DFPT permittivity and Born charges with their ground state (20 atoms, 36 k-points, further k-points of its own for the field's response): 15 s on 16 vCPUs (AMD EPYC).", "pydefect, image-charge correction: 2 s on 4 vCPUs (AMD EPYC).", "Its runs, timed or not, include those on its reference."]}}